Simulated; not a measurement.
{"series": "Cu through openings in monolayer 1T-HfS₂", "what_changes": "the opening", "about": "These values are gathered from the members' own records, and the series may have further members that aren't given here. A pair of members is compared in the methods that have both. The methods disagree on it if two put it in opposite orders, each by more than any stated margin, and it's otherwise too close to tell if one is within that margin. Signs are counted likewise. A percentage is null where the mean size is within the margin. Agreement between methods doesn't show that they're right.", "quantities": [{"quantity": "the barrier for one neutral atom to pass through, from where it lands on the upper face (0 where it falls into the opening; a low one can hide a deep trap, as it leaves out the energy to get away), in eV", "methods_and_checks": ["Plane-wave PAW DFT in our DFT code, on a neutral, free-standing sheet. r²SCAN+rVV10 (in TaS₂ and NbS₂, rev-vdW-DF2) relaxed the minima and paths, which the learned potential PET-MAD-S 1.6 proposed, and the other functionals are single points at its structures. The barriers are unchecked, as we found no measured one for a metal's passage through a known opening. Against related measurements, mostly on supported sheets or bulk crystals, r²SCAN+rVV10 missed two of our marks. Taking a top under the free atom's energy plus 0.3 eV as passable, it gave 4 of 5 reported outcomes (3 of them inferred with DFT's help), but not the only one that was blocked, Au at bilayer silica. For K on graphene it gave a binding 46% (0.46 eV) stronger, and a height just over 7% lower, than those on graphite, against marks of 25% and 7%. It met our marks on 6 bond lengths in graphene's holes (1.2% off on average; 4 are EXAFS fits of N-doped carbon powders) and on adatoms' sites and magnetism (5 of 6 right, but not Co's site). The search can miss a lower path or minimum. A second one, with other random starts and twice the effort, moved 5 of 58 random cases' barriers by over 0.1 eV: one down by 0.4 eV (53%), and four up by 8 to 14%. Another learned potential led DFT to a barrier over 0.1 eV lower in 2 of 27 (by 4 to 5%), and to such a deeper minimum in 1 of 28 (by 7% of its binding). Cells about twice as large moved 10 barriers by 0.05 eV on average (1.5% of their mean, but 45% of the smallest), and their binding energies by up to 7%, though the cases that depend most on the k-mesh weren't among them. In 4 cases VASP, on the same structures, differed by up to 0.02 eV in the barrier (at most 8%) and up to 0.13 eV in the binding energy (29% of that one)."], "members": [{"member": "no defect", "note": "The finer k-mesh moved r²SCAN+rVV10's barrier from 2.46 to 2.74 eV, so it probably depends on the cell's size too. On that mesh the guest leaves a band partly filled, which at this coverage costs an energy that a lone atom wouldn't pay.", "r²SCAN+rVV10": 2.74, "HSE06+rVV10": 2.79, "rev-vdW-DF2": 2.46, "RPBE": 2.6}, {"member": "one S vacancy in the upper face", "r²SCAN+rVV10": 1.53, "HSE06+rVV10": 1.78, "rev-vdW-DF2": 1.6, "RPBE": 1.88}, {"member": "two S vacancies, one in each face and as close as they can be", "r²SCAN+rVV10": 1.01, "HSE06+rVV10": 1.01, "rev-vdW-DF2": 0.81, "RPBE": 1.0}], "agreement": {"margin": 0.1, "all methods": {"on_each_member's_sign": {"agree": 3, "disagree": 0}, "on_each_pair's_order": {"agree": 3, "disagree": 0}}, "HSE06+rVV10 against r²SCAN+rVV10": {"on_each_member's_sign": {"agree": 3, "disagree": 0}, "on_each_pair's_order": {"agree": 3, "disagree": 0}, "mean_difference": 0.1, "mean_absolute_difference_as_percent_of_the_mean_size": 5.7, "mean_absolute_difference_in_changes_between_members_as_percent_of_their_mean_size": 14.5}, "rev-vdW-DF2 against r²SCAN+rVV10": {"on_each_member's_sign": {"agree": 3, "disagree": 0}, "on_each_pair's_order": {"agree": 3, "disagree": 0}, "mean_difference": -0.137, "mean_absolute_difference_as_percent_of_the_mean_size": 10.4, "mean_absolute_difference_in_changes_between_members_as_percent_of_their_mean_size": 20.2}, "RPBE against r²SCAN+rVV10": {"on_each_member's_sign": {"agree": 3, "disagree": 0}, "on_each_pair's_order": {"agree": 3, "disagree": 0}, "mean_difference": 0.0667, "mean_absolute_difference_as_percent_of_the_mean_size": 9.5, "mean_absolute_difference_in_changes_between_members_as_percent_of_their_mean_size": 28.3}}}, {"quantity": "the atom's binding energy in the deepest minimum that was found at the opening with the sheet's atoms in their places, from the free atom (positive where it binds), in eV", "methods_and_checks": ["Plane-wave PAW DFT in our DFT code, on a neutral, free-standing sheet. r²SCAN+rVV10 (in TaS₂ and NbS₂, rev-vdW-DF2) relaxed the minima and paths, which the learned potential PET-MAD-S 1.6 proposed, and the other functionals are single points at its structures. The barriers are unchecked, as we found no measured one for a metal's passage through a known opening. Against related measurements, mostly on supported sheets or bulk crystals, r²SCAN+rVV10 missed two of our marks. Taking a top under the free atom's energy plus 0.3 eV as passable, it gave 4 of 5 reported outcomes (3 of them inferred with DFT's help), but not the only one that was blocked, Au at bilayer silica. For K on graphene it gave a binding 46% (0.46 eV) stronger, and a height just over 7% lower, than those on graphite, against marks of 25% and 7%. It met our marks on 6 bond lengths in graphene's holes (1.2% off on average; 4 are EXAFS fits of N-doped carbon powders) and on adatoms' sites and magnetism (5 of 6 right, but not Co's site). The search can miss a lower path or minimum. A second one, with other random starts and twice the effort, moved 5 of 58 random cases' barriers by over 0.1 eV: one down by 0.4 eV (53%), and four up by 8 to 14%. Another learned potential led DFT to a barrier over 0.1 eV lower in 2 of 27 (by 4 to 5%), and to such a deeper minimum in 1 of 28 (by 7% of its binding). Cells about twice as large moved 10 barriers by 0.05 eV on average (1.5% of their mean, but 45% of the smallest), and their binding energies by up to 7%, though the cases that depend most on the k-mesh weren't among them. In 4 cases VASP, on the same structures, differed by up to 0.02 eV in the barrier (at most 8%) and up to 0.13 eV in the binding energy (29% of that one)."], "members": [{"member": "no defect", "note": "The finer k-mesh moved r²SCAN+rVV10's barrier from 2.46 to 2.74 eV, so it probably depends on the cell's size too. On that mesh the guest leaves a band partly filled, which at this coverage costs an energy that a lone atom wouldn't pay.", "r²SCAN+rVV10": 2.89, "HSE06+rVV10": 2.4, "rev-vdW-DF2": 2.53, "RPBE": 1.96}, {"member": "one S vacancy in the upper face", "r²SCAN+rVV10": 3.69, "HSE06+rVV10": 3.35, "rev-vdW-DF2": 3.3, "RPBE": 2.73}, {"member": "two S vacancies, one in each face and as close as they can be", "r²SCAN+rVV10": 3.87, "HSE06+rVV10": 3.3, "rev-vdW-DF2": 3.42, "RPBE": 2.78}], "agreement": {"margin": 0.1, "all methods": {"on_each_member's_sign": {"agree": 3, "disagree": 0}, "on_each_pair's_order": {"agree": 2, "disagree": 0, "too_close_to_tell": 1}}, "HSE06+rVV10 against r²SCAN+rVV10": {"on_each_member's_sign": {"agree": 3, "disagree": 0}, "on_each_pair's_order": {"agree": 2, "disagree": 0, "too_close_to_tell": 1}, "mean_difference": -0.467, "mean_absolute_difference_as_percent_of_the_mean_size": 13.4, "mean_absolute_difference_in_changes_between_members_as_percent_of_their_mean_size": 23.5}, "rev-vdW-DF2 against r²SCAN+rVV10": {"on_each_member's_sign": {"agree": 3, "disagree": 0}, "on_each_pair's_order": {"agree": 3, "disagree": 0}, "mean_difference": -0.4, "mean_absolute_difference_as_percent_of_the_mean_size": 11.5, "mean_absolute_difference_in_changes_between_members_as_percent_of_their_mean_size": 9.2}, "RPBE against r²SCAN+rVV10": {"on_each_member's_sign": {"agree": 3, "disagree": 0}, "on_each_pair's_order": {"agree": 2, "disagree": 0, "too_close_to_tell": 1}, "mean_difference": -0.993, "mean_absolute_difference_as_percent_of_the_mean_size": 28.5, "mean_absolute_difference_in_changes_between_members_as_percent_of_their_mean_size": 16.3}}}]}